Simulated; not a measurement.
{"formula": "Zr2Pt9Zn", "space_group": "P4/mmm", "property": "optical response and colour of a metal", "method": {"name": "r²SCAN", "program": "dft", "known_error": "In our tests on 21 metals, its reflectance near 633 nm missed the measured one by 4 percentage points in the median, but by 19 to 28 in copper, TiN and AuAl₂, and in an earlier test by 38 in VN."}, "notes": ["The spectrum is that of independent particles, without local fields or spin–orbit coupling. The free electrons' damping isn't calculated, but taken as 0.1 eV. The transitions between bands are smeared by 0.1 eV, and their lifetimes, which would smooth peaks and dips, are left out.", "A reflectance is a flat surface's at normal incidence, and the colour is that of its mirror reflection in daylight. They and ε are means over polarisations. The film is free-standing and has that mean ε, and the sunlight is AM1.5G. The sphere is far smaller than the wavelength, and a value for a range is a mean over photon energy.", "The lowest plasmon is taken as the first energy at which ε₁ rises through zero with an ε₂ under 2, or under 5 if that zero is sharp."], "values": {"unscreened_plasma_energy_of_free_electrons_eV": 3.51, "least_unscreened_plasma_energy_over_polarisations_eV": 3.36, "polarisation_of_plasmon_and_onset": "none, as they are those of the mean ε", "lowest_plasmon_eV": null, "interband_onset_eV": null, "reflectance_percent": {"450 nm": 61, "550 nm": 61, "633 nm": 60, "650 nm": 60}, "permittivity_at_633_nm": {"ε1": 14, "ε2": 38}, "interband_ε2": {"0.5 eV": 31, "0.75 eV": 28, "1 eV": 23, "1.25 eV": 24, "1.5 eV": 27, "2 eV": 38, "3 eV": 23, "5 eV": 9.1}, "colour_CIELAB": {"L*": 82, "a*": -1, "b*": 0, "C*": 1}, "sunlight_absorbed_by_an_opaque_piece_percent": 42, "daylight_through_a_10_nm_film_percent": 11, "width_of_hyperbolic_range_eV": 0.0, "absorption_of_a_small_sphere_in_water_um2_per_um3": {"400 to 700 nm": 8.2, "700 to 1350 nm": 2.7}, "mean_interband_ε2_from_800_to_2500_nm": 26}, "structure": {"cell": {"a": 3.992, "c": 11.869}, "sites": [["Zr", "2g", 0, 0, 0.3258], ["Pt", "1c", 0.5, 0.5, 0], ["Pt", "2e", 0, 0.5, 0.5], ["Pt", "2h", 0.5, 0.5, 0.3308], ["Pt", "4i", 0, 0.5, 0.1615], ["Zn", "1a", 0, 0, 0]], "relaxed_in": "r²SCAN", "starting_structure": "a calculated one from the Alexandria database"}, "ground_state": {"method": "r²SCAN", "program": "dft", "energy_above_hull_meV_per_atom": 0, "magnetic_order": "none"}, "notes_on_the_results": {"notes": ["The free electrons' plasma energy is 3.51 eV (3.6 across c and 3.4 along c). The mean ε₁ first rises through zero at 0.60 eV, but with an ε₂ of 35 that is too damped to count as a plasmon. The mean ε has no plasmon up to 24 eV.", "Up to 8 eV, the mean ε₂ of the transitions between bands has a local peak of 38 at 1.9 eV. It is already over 1 at 0.3 eV, the lowest energy that is looked at, so no onset is given.", "The absorption of a small sphere of it in water has no strong, clear peak between 0.5 and 5 eV, but rises to 55 μm² per μm³ by 5 eV. The sphere's plasmon needs ε₁ near −3.5 and a small ε₂.", "From 2.43 eV to 2.62 eV, ε₁ is negative for one polarisation and positive for another, and that is the widest of several such stretches. But to count as hyperbolic it has to be larger in size than ε₂ in both, and no such range is 0.05 eV wide. Within that stretch it comes nearest at 2.47 eV, where ε is −2.4 + 36i across c and 1.8 + 31i along c."]}, "run_times": {"this_property": ["r²SCAN single point with independent-particle optics (12 atoms, 324 k-points, 162-point k-mesh for the optics, 213 bands, k·p interpolation between the k-points): 2.7 min on 4 vCPUs (AMD EPYC)."]}}